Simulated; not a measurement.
{"formula": "Gd6IrCl10", "space_group": "P-1", "property": "Mössbauer parameters", "of": {"nucleus": "155Gd"}, "method": {"name": "r²SCAN+rVV10", "program": "dft", "known_error": "In our tests its isomer shifts missed 17 measured ones by 0.02 mm/s on average, of a range of 0.7."}, "notes": ["The parameters are for atoms at rest. Velocities are for the γ ray of 86.5 keV. The coupling is eQVzz, for the ground level's tabulated quadrupole moment Q of +1270 mb (Stone, IAEA, INDC(NDS)-0833, 2021). A site's number counts its element's sites in the structure's order.", "The isomer shift is against a source in SmPd₃, from the density at the nucleus by a straight line that is fitted to the measured shifts of 17 sites. Thirteen of those sites are in closely related silicides, and none is in an oxide. In our tests on three metals, Vzz was 0.4 to 1.6 times the measured one.", "Spin–orbit coupling is left out, which can move the gradients at and beside Gd and Ir. In our tests it moved some heavy elements' by next to nothing, and Bi's in Bi₂Se₃ by over half.", "The gradients are those of the magnetic state, whose order, uneven filling of the orbitals or slight distortion can give a site a gradient or an asymmetry that the structure's symmetry forbids.", "The remaining notes are on the crystal's structure and ground state.", "r²SCAN+rVV10 can choose the wrong magnetic order, or give one to a crystal that really has none."], "caution": "The crystal's structure or ground state is in some doubt; see the notes after the results.", "structure": {"cell": {"a": 7.129, "b": 8.873, "c": 8.8, "alpha": 110.61, "beta": 108.24, "gamma": 96.95}, "sites": [["Gd", "2i", 0.018, 0.8925, 0.6861], ["Gd", "2i", 0.1398, 0.7463, 0.0539], ["Gd", "2i", 0.3911, 0.2057, 0.1618], ["Ir", "1a", 0, 0, 0], ["Cl", "2i", 0.0984, 0.836, 0.3745], ["Cl", "2i", 0.1868, 0.6339, 0.7316], ["Cl", "2i", 0.2565, 0.4568, 0.0771], ["Cl", "2i", 0.3789, 0.2895, 0.4809], ["Cl", "2i", 0.4412, 0.0765, 0.8267]], "relaxed_in": "r²SCAN+rVV10", "starting_structure": "a guess, made by putting other elements into another crystal's structure, and relaxing or resizing it with learned potentials"}, "values": {"sites": {"Gd1": {"isomer_shift_mm_per_s": 0.58, "quadrupole_coupling_mm_per_s": -3.77, "Vzz_1e21_V_per_m2": -8.56, "asymmetry": 0.33, "Vzz_axis": "along its bonds to Cl and Ir"}, "Gd2": {"isomer_shift_mm_per_s": 0.54, "quadrupole_coupling_mm_per_s": -7.68, "Vzz_1e21_V_per_m2": -17.4, "asymmetry": 0.54, "Vzz_axis": "along its bonds to Cl and Ir"}, "Gd3": {"isomer_shift_mm_per_s": 0.53, "quadrupole_coupling_mm_per_s": -7.6, "Vzz_1e21_V_per_m2": -17.3, "asymmetry": 0.33, "Vzz_axis": "along its bonds to Cl and Ir"}}, "mean_isomer_shift_mm_per_s": 0.55}, "ground_state": {"method": "r²SCAN+rVV10", "program": "dft", "energy_above_hull_meV_per_atom": 20, "magnetic_order": "antiferromagnetic"}, "notes_on_the_results": {"notes": ["No hyperfine field is given, since in our tests at Eu and Gd its contact part was 3 to 8 times the whole measured field.", "The remaining notes are on the crystal's structure and ground state.", "The ground state's band edges weren't searched for again with spin–orbit coupling, so its gap with that may be too wide.", "In r²SCAN+rVV10, a gap as narrow as this crystal's is often half the real one, or less."]}, "run_times": {"this_property": ["r²SCAN+rVV10 single point with electric field gradients (34 atoms, 126 k-points, spin-polarised): 16 min on 16 vCPUs (AMD EPYC)."]}}